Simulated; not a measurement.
{"formula": "AgAlS2", "space_group": "I-42d", "property": "Seebeck coefficient against doping and temperature", "of": {"carriers": "holes"}, "method": {"name": "Boltzmann equation at a constant relaxation time, on HSE06's bands with spin–orbit coupling, as our own script fitted them to its levels and r²SCAN's", "program": "The DFT code and BoltzTraP2 26.3.1", "known_error": "In our only tests with gaps over 1 eV in r²SCAN, on three oxides and TiCoSb, whose gaps reach 2.2 eV, it fell short of all 14 measured coefficients, typically by a third."}, "notes": ["BoltzTraP2 interpolated the bands from 142 k-points that symmetry leaves distinct, and misses further points near the edges by about 1 meV.", "Each mass is that of one parabolic band with as many holes and the same conductivity or Seebeck coefficient.", "The values without an axis are for grains of all orientations side by side.", "While one sign of carrier conducts, the coefficient depends on how the relaxation time changes with energy, and not on its length. The second set of values has scattering in proportion to the density of states, which in doped crystals missed measurements by more, nearly always falling short, and sometimes had the wrong sign.", "Doping only moves the Fermi level in the static crystal's bands, which is crude at 10²¹ per cm³. Phonon drag and polarons are left out, and whether the crystal can be so doped or so heated isn't calculated.", "The remaining notes are on the crystal's structure and ground state.", "r²SCAN puts Cu's and Ag's filled d levels too high, so such a compound's gap is typically 0.6 to 1.1 eV too narrow, and can close."], "caution": "Some of these results are doubtful; see the notes after them.", "structure": {"cell": {"a": 5.731, "c": 10.342}, "sites": [["Ag", "4a", 0, 0, 0], ["Al", "4b", 0, 0, 0.5], ["S", "8d", 0.2952, 0.25, 0.125]], "relaxed_in": "r²SCAN", "starting_structure": "a measured one from the Crystallography Open Database"}, "values": {"net_doping_per_cm3": [1e+18, 1e+19, 1e+20, 1e+21], "seebeck_coefficient_microvolt_per_K": {"300 K": [743, 544, 348, 163], "600 K": [799, 601, 402, 203], "900 K": [821, 623, 424, 223]}, "seebeck_coefficient_with_scattering_by_density_of_states_microvolt_per_K": {"300 K": [656, 458, 269, 132], "600 K": [781, 583, 386, 200], "900 K": [818, 620, 422, 226]}, "seebeck_coefficient_by_axis_microvolt_per_K": {"a": {"300 K": [749, 551, 355, 167], "600 K": [802, 604, 405, 205], "900 K": [823, 624, 426, 225]}, "c": {"300 K": [722, 523, 328, 148], "600 K": [788, 590, 392, 194], "900 K": [813, 615, 416, 216]}}, "conductivity_over_relaxation_time_1e18_per_ohm_m_s": {"300 K": [0.014, 0.14, 1.4, 13], "600 K": [0.011, 0.11, 1.1, 10], "900 K": [0.0091, 0.091, 0.9, 8.6]}, "conductivity_over_relaxation_time_by_axis_1e18_per_ohm_m_s": {"a": {"300 K": [0.016, 0.16, 1.6, 15], "600 K": [0.013, 0.13, 1.3, 12], "900 K": [0.011, 0.11, 1.1, 10]}, "c": {"300 K": [0.01, 0.1, 0.97, 8.0], "600 K": [0.0068, 0.068, 0.67, 6.1], "900 K": [0.0054, 0.054, 0.53, 5.0]}}, "fermi_level_below_the_valence_band_top_eV": {"300 K": [-0.15, -0.09, -0.03, 0.04], "600 K": [-0.37, -0.25, -0.13, 0.0], "900 K": [-0.6, -0.42, -0.24, -0.05]}, "conductivity_mass_in_electron_masses": {"300 K": [2.0, 2.0, 2.0, 2.2], "600 K": [2.6, 2.6, 2.6, 2.7], "900 K": [3.1, 3.1, 3.1, 3.3]}, "seebeck_mass_in_electron_masses": {"300 K": [6.9, 6.9, 6.9, 6.9], "600 K": [5.3, 5.3, 5.3, 4.9], "900 K": [4.2, 4.2, 4.2, 3.9]}, "highest_power_factor_over_relaxation_time_1e10_W_per_m_K2_s": {"300 K": 34, "600 K": 43, "900 K": 43}, "doping_at_that_power_factor_per_cm3": {"300 K": 9e+20, "600 K": 1e+21, "900 K": 1e+21}, "seebeck_coefficient_at_that_power_factor_microvolt_per_K": {"300 K": 169, "600 K": 203, "900 K": 223}, "gap_of_these_bands_eV": 3.15}, "ground_state": {"method": "r²SCAN", "program": "dft", "energy_above_hull_meV_per_atom": 0, "magnetic_order": "none"}, "notes_on_the_results": {"notes": ["The bands are r²SCAN's, corrected by a fit to HSE06's own levels at 54 k-points. Near the edges the fit misses a point that is left out of it by about 2 meV, on average.", "The bands have a gap of 3.15 eV, against a gap of 2.49 eV in r²SCAN with spin–orbit coupling.", "Within 0.3 eV of their top, the valence bands have maxima at a point near k = (0.57, 0, 0.01) (4 valleys), at Γ (one valley, 0.01 eV lower), at a point near k = (0.31, 0, 0.44) (8 valleys, with one spin, 0.03 eV lower), at the zone-boundary point k = (0.5, 0.5, 0.5) (2 valleys, with one spin, 0.28 eV lower) and further off at other points. Here k is in the reciprocal axes of the conventional cell. Valleys with a barrier of under 15 meV between them count as one. Where the coupling parts the spins, a valley that is named for a point may lie beside it.", "The highest power factor is sought among the dopings of 10¹⁷ to 10²¹ per cm³ that give the coefficient the carriers' own sign, and leave the Fermi level within 0.5 eV of the gap. At 600 and 900 K it is still rising at one of those limits."]}, "run_times": {"this_property": ["r²SCAN+SOC single point with band energies, 3 runs (8 atoms, 75 k-points): from 11 s (bands at 30 k-points) to 23 s (bands at 104 k-points) on 16 vCPUs (AMD EPYC), summing to 50 s.", "r²SCAN+SOC single point with band energies, 3 runs (8 atoms, 75 k-points): from 49 s (bands at 8 k-points) to 82 s (bands at 12 k-points) on 4 vCPUs (Intel Xeon), summing to 3.0 min.", "Gaussian-process model of a hybrid's correction to the bands, 3 runs: 2 to 3 s each on 4 vCPUs (AMD EPYC), summing to 7 s.", "HSE06+SOC single point with band energies, 2 runs (8 atoms, 32 k-points, light settings): 3.4 min (bands at 26 k-points) and 11 min (bands at 20 k-points) on 16 vCPUs.", "BoltzTraP2, band interpolation and Boltzmann transport (8 atoms, 14 bands, 142 irreducible k-points): 8 s on 4 vCPUs (AMD EPYC).", "BoltzTraP2, band interpolation and search for valleys (8 atoms, 14 bands, 142 irreducible k-points): 3 s on 4 vCPUs (AMD EPYC).", "Together these used 4.2 vCPU-hours."]}}